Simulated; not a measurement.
{"formula": "Mg2BiS", "space_group": "R-3m", "property": "optical response and colour of a metal", "method": {"name": "r²SCAN", "program": "dft", "known_error": "In our tests on 21 metals, its reflectance near 633 nm missed the measured one by 4 percentage points in the median, but by 19 to 28 in copper, TiN and AuAl₂, and in an earlier test by 38 in VN."}, "notes": ["The spectrum is that of independent particles, without local fields or spin–orbit coupling. The free electrons' damping isn't calculated, but taken as 0.1 eV. The transitions between bands are smeared by 0.1 eV, and their lifetimes, which would smooth peaks and dips, are left out.", "The lowest plasmon is taken as the first energy at which ε₁ rises through zero with an ε₂ under 2, or under 5 if that zero is sharp. The strongest peak of energy loss can lie far higher. Over 8 eV ε₁ often grazes zero, so the plasmon can be many eV wide, and another zero could have counted. Its energy hasn't been tested against measurement."], "structure": {"cell": {"a": 3.793, "c": 21.359}, "sites": [["Mg", "6c", 0, 0, 0.2355], ["Bi", "3a", 0, 0, 0], ["S", "3b", 0, 0, 0.5]], "relaxed_in": "r²SCAN", "starting_structure": "a calculated one from the Alexandria database"}, "values": {"unscreened_plasma_energy_of_free_electrons_eV": 5.04, "least_unscreened_plasma_energy_over_polarisations_eV": 0.49, "polarisation_of_plasmon_and_onset": "across c", "lowest_plasmon_eV": 15.84, "interband_onset_eV": null, "reflectance_percent": {"450 nm": 39, "550 nm": 47, "633 nm": 44, "650 nm": 43}, "permittivity_at_633_nm": {"ε1": 1.6, "ε2": 8.8}, "interband_ε2": {"0.5 eV": 1.1, "0.75 eV": 0.78, "1 eV": 0.64, "1.25 eV": 0.6, "1.5 eV": 3.5, "2 eV": 8.1, "3 eV": 3.3, "5 eV": 9.6}, "colour_CIELAB": {"L*": 73, "a*": -4, "b*": 7, "C*": 9}, "sunlight_absorbed_by_an_opaque_piece_percent": 50, "daylight_through_a_10_nm_film_percent": 43, "width_of_hyperbolic_range_eV": 1.11, "absorption_of_a_small_sphere_in_water_um2_per_um3": {"400 to 700 nm": 26, "700 to 1350 nm": 8.6}, "mean_interband_ε2_from_800_to_2500_nm": 1.1}, "ground_state": {"method": "r²SCAN", "program": "dft", "energy_above_hull_meV_per_atom": 108, "magnetic_order": "none"}, "notes_on_the_results": {"notes": ["A reflectance is a flat surface's at normal incidence, and the colour is that of its mirror reflection in daylight. They and ε are means over polarisations. The film is free-standing, and the sunlight is AM1.5G. The sphere is far smaller than the wavelength, and a value for a range is a mean over photon energy.", "The crystal is so anisotropic that the film is calculated from the whole tensor of ε, and not from its mean. The film's value is the daylight that passes through flat grains which are much wider than the wavelength, averaged over all their orientations, for unpolarised light that falls face on. A single crystal 10 nm thick would pass 34 to 55%, depending on its orientation. A film whose grains are far smaller than its thickness would pass 44%, by Bruggeman's effective medium. We haven't tested either model of the grains against a measured film, and grains of a size between them can give a value outside both.", "The free electrons' plasma energy is 5.04 eV (6.2 across c and 0.5 along c). The plasmon is given for light polarised across c, where the crystal conducts best. That polarisation's ε₁ first rises through zero at 3.10 eV, but with an ε₂ of 3.2 that is too damped to count as a plasmon. With such a loss a zero counts only if its width is under a fifth of its energy, and this one's width is 1.05 eV. The lowest zero that is sharp, or has little loss, is the plasmon at 15.84 eV.", "Up to 8 eV, the mean ε₂ of the transitions between bands has local peaks of 8.6 at 1.9 eV and 13 at 4.5 eV. For light polarised across c, the ε₂ of the transitions between bands is already over 1 at 0.3 eV, the lowest energy that is looked at, so no onset is given. But it falls under 1 higher up. Counting only energies below 5 eV, it stays there longest from 0.61 eV, and that stretch ends at 1.32 eV. A clear window, in which it stays under 1 just above the plasmon, is looked for only where the plasmon lies under 5 eV.", "At 633 nm, by axis, ε is −3.2 + 13i across c and 11 + 0.68i along c. Depending on the polarisation, it reflects 52% across c and 29% along c, a contrast of 23 points.", "Between 0.5 and 5 eV, a small sphere of it in water absorbs with its most prominent peak at 2.84 eV, where its cross-section for each volume is 42 μm² per μm³ and ε is −1.6 + 4.0i for the polarisation that absorbs most. The sphere's plasmon needs ε₁ near −3.5 and a small ε₂.", "From 0.3 eV, the lowest energy that is looked at, to 1.41 eV the crystal is hyperbolic: ε₁ is negative for one polarisation and positive for another, and in both larger in size than ε₂. The loss matters least at 0.92 eV, where ε is −34 + 5.6i across c and 9.0 + 0.55i along c. Its upper end is set by the negative ε₁, and just beyond it ε is −3.7 + 4.0i across c."]}, "run_times": {"this_property": ["r²SCAN single point with independent-particle optics (4 atoms, 722 k-points, 361-point k-mesh for the optics, 47 bands, k·p interpolation between the k-points): 31 s on 4 vCPUs (AMD EPYC)."]}}